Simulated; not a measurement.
{"formula": "CeOI2", "space_group": "R3m", "property": "refractive index and optical absorption", "method": {"name": "r²SCAN+rVV10 by independent particles, moved to HSE06's gap, without excitons, local fields, phonons or spin–orbit coupling", "program": "dft", "known_error": "In our test on PbTe, whose gap spin–orbit coupling nearly closes, this method falsely made it a solar cell of 28% efficiency."}, "notes": ["The onsets share the error of HSE06's gap. In our three tests on gaps that end in an empty f level, HSE06 without spin–orbit coupling lay 0 to 1.1 eV above the measured optical gap.", "The remaining notes are on the crystal's structure and ground state.", "With spin–orbit coupling a gap in r²SCAN+rVV10 is usually too narrow, so it needn't be nearer the real one than the gap without."], "caution": "Some of these results are doubtful; see the notes after them.", "structure": {"cell": {"a": 3.932, "c": 24.424}, "sites": [["Ce", "3a", 0, 0, 0], ["O", "3a", 0, 0, 0.3333], ["I", "3a", 0, 0, 0.57], ["I", "3a", 0, 0, 0.7633]], "relaxed_in": "r²SCAN+rVV10", "starting_structure": "a calculated one from the Alexandria database"}, "values": {"refractive_index_at_long_wavelengths": 3.13, "electronic_permittivity": 9.83, "refractive_index_at_589_nm": 2.68, "refractive_index_at_589_nm_by_polarisation": {"across c": 2.47, "along c": 3.1}, "birefringence_at_long_wavelengths": 0.224, "birefringence_at_589_nm": 0.629, "abbe_number": null, "onset_of_direct_absorption_at_1_per_μm_eV": 0.99, "onset_above_band_gap_eV": 0.06, "onset_of_direct_absorption_at_10_per_μm_eV": 1.15, "direct_absorption_at_589_nm_per_μm": 34, "efficiency_of_an_ideal_solar_cell_0.5_μm_thick_by_direct_absorption_percent": 29.0}, "ground_state": {"method": "r²SCAN+rVV10", "program": "dft", "energy_above_hull_meV_per_atom": 30, "magnetic_order": "none"}, "notes_on_the_results": {"notes": ["Spin–orbit coupling takes much of HSE06's gap, so this spectrum, which lacks it, may be far from the real one.", "Every transition is moved up by 0.59 eV, which makes the least direct gap 0.94 eV, as in HSE06. That is also its band gap, to within 0.02 eV.", "The transition across r²SCAN+rVV10's least direct gap, at Γ, is weak: its Kane energy 2|p|²/m is 0.02 eV, as a mean over polarisations (0.03 across c and 0.00 along c). That is summed over the 2 transitions within about 0.03 eV of the lowest. No transition at that point up to 3.0 eV higher has a mean Kane energy of 1 eV.", "Some polarisation reaches 1 per μm at 0.97 eV, and at 1.18 eV all of them do, a spread of 0.21 eV. By axis, it is first reached at 0.97 eV across c and 1.18 eV along c.", "Up to 8 eV, the mean ε₂, smoothed by 0.1 eV, has peaks of 8.0 at 1.3 eV, 9.4 at 1.9 eV and 7.6 at 6.6 eV.", "Light of 589 nm lies above the direct gap, so the index there is the real part of a complex one, which we haven't tested and which can change fast with the wavelength. The mean index doesn't rise from 656 nm to 486, where it is 3.30 and 2.24, so it has no Abbe number.", "The mean indices, the absorption, its onsets and the efficiency are from n and k averaged over the three principal polarisations, whose permittivities are the eigenvalues of the complex tensor. The electronic permittivity is the mean of those eigenvalues in the static limit, and so needn't be the mean index squared. At 589 nm the three polarisations have indices of 2.47, 2.47 and 3.10, and coefficients 4πk/λ of 38, 38 and 27 per μm. Where the polarisations differ much, a real film or powder can be far from their mean, depending on its grains' size and orientation.", "Sunlight (AM1.5G) offers 51.9 mA/cm² above the band gap of 0.93 eV, of which a film 500 nm thick on a mirror, with no reflection at its front, absorbs 49.4. With only the radiative loss of a perfect absorber with that gap, a film's efficiency would be 29.0%. That is as uncertain as the absorption near the edge.", "The shift exceeds the gap that it corrects, so the strength of the absorption near the edge is uncertain. Local fields would lower the index and the absorption most for light polarised perpendicular to its layers. In our tests on four layered semiconductors, that index less the one within the layers was 0.2 to 0.6 too high, so a large birefringence may be half the real one, and a small one many times too small or of the wrong sign. If p, d or f levels of I form a band edge, spin–orbit coupling mixes them, which can brighten a weak or forbidden transition, though not one that parity forbids, and can shrink the spread between polarisations. r²SCAN+rVV10 misplaces the f levels of Ce, so the transitions from or to them are unreliable.", "Spin–orbit coupling, which is left out, narrows the least direct gap by 0.37 eV, and may move the onsets by as much. A solar cell's efficiency could be far from this one.", "The remaining notes are on the crystal's structure and ground state.", "The crystal's relaxation began in space group Cm with 4 atoms in the primitive cell, and ended within 0.03 Å of the higher symmetry of space group R3m.", "In r²SCAN+rVV10, a gap as narrow as this crystal's is often half the real one, or less."]}, "run_times": {"this_property": ["HSE06 single point with band energies (4 atoms, 147 k-points, bands at 7 k-points): 2.1 min on 16 vCPUs (Intel Xeon).", "HSE06 single point (4 atoms, 147 k-points): 59 s on 16 vCPUs (Intel Xeon).", "r²SCAN+rVV10 single point with independent-particle optics (4 atoms, 288 k-points, 59 bands, k·p interpolation between the k-points): 1.9 min on 4 vCPUs (Intel Xeon).", "r²SCAN+rVV10 single point with independent-particle optics (4 atoms, 288 k-points, 1 k-point for the optics, 18 empty bands): 97 s on 4 vCPUs (Intel Xeon).", "Together these used 64 vCPU-minutes."]}}